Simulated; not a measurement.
{"material": "Zr(0001) on YF₃(010) (β-YF₃ structure)", "family": "metal films on oxides and halides", "design": {"metal": "Zr(0001)", "substrate": "YF3(010)"}, "interface": "Zr(0001) on YF₃(010) (β-YF₃ structure)", "metal_structure": "hcp", "model": "A clean film on a clean face, at 0 K. It is strained to a common cell with at least six of its atoms to a layer, and never to a smaller one or a multiple of that, even where the two lattices match, so it usually meets the face at many different sites. The work of adhesion is the work to part them, or twice the metal's surface energy if that is less. The contact angle follows from it by the Young–Dupré equation.", "method": "r²SCAN+rVV10 with PAW at 450 eV, in the DFT code. The learned potential PET-MAD searched for the face's reconstruction and the film's placing, and DFT relaxed the lowest that it found, with the ceramic's lower half held and the film's outer layers rigid. There is no dipole correction. Each material's crystal and surface energy, and an insulator's band edges, were calculated once beforehand, and aren't among this design's timed runs.", "check_against_measurements": {"summary": "The work of adhesion was compared with published wetting, mostly read at second hand (Harding 1970, Ogino 1973, Li 1992, Gladkikh 2015, and others). Nearly all is of liquid drops, whose works were divided by 0.78, the median ratio of the liquids' measured tensions to the calculated surface energies. On 46 pairs, changes were 0.73 J/m² off, against 0.84 for predicting none, but changes of substrate alone were no better than predicting none, and Fe, Co and Ni on silica came out about 1 J/m² too low. So the least change is supported only for a change of metal. A single contact angle, fitted to all pairs, does better, at 0.60. Pairs that reacted in the laboratory were left out, though some are allowed here, such as Ti on MgO. The angle was not scored, and the height and the barrier are unchecked. Three pairs that were found later, on Y₂O₃ and BaTiO₃, were missed by 0.4 to 0.6 J/m², and leave those figures nearly as they are. Only 16 of the listed crystals were compared, so the rest are unchecked, as are films of Sb, Bi and compounds.", "properties": {"work of adhesion": {"bar": "missed, with an error in a change of 0.73 J/m² where at most 0.45 was allowed, and 73% of signs right where 80% were needed", "least_change_taken_as_resolved": "0.8 J/m²"}}, "failed": {"a work of adhesion's change between two substrates": "an error in a change of 0.68 J/m², against a bar of 0.45 and 0.60 for predicting no change"}}, "work_of_adhesion_J_per_m2": 0.84, "work_to_part_J_per_m2": 0.84, "work_to_part_before_sides_relax_J_per_m2": 1.54, "work_to_part_by_PET_MAD_J_per_m2": 0.7, "given_back_as_sides_relax_J_per_m2": {"film": 0.09, "ceramic": 0.61}, "contact_angle_degrees": 125, "metal_surface_energy_J_per_m2": 1.95, "ceramic_surface_energy_mean_of_both_faces_J_per_m2": 0.81, "first_layer_above_highest_ceramic_atom_angstrom": 1.31, "first_layer_to_nearest_ceramic_atom": {"Zr–F": {"least_angstrom": 2.16, "mean_angstrom": 2.4, "film_atoms": 12, "film_atoms_near_the_least": 10, "near_means_within_angstrom": 0.35}, "Zr–Y": {"least_angstrom": 3.45, "mean_angstrom": 3.66, "film_atoms": 12, "film_atoms_near_the_least": 12, "near_means_within_angstrom": 0.35}}, "in_the_top_angstrom_of_a_cell_of_the_bare_face": "2 F", "area_angstrom2": 110.7, "film_principal_strains": [0.0349, -0.0159], "angle_as_laid_between_film_shortest_in_plane_bond_and_face_shortest_repeat_degrees": 28.8, "k_mesh": [4, 2, 1], "electron_barrier_with_HSE06_edges_eV": 3.0, "ceramic_HSE06_gap_on_its_mesh_eV": 10.32, "barrier_range_over_the_middle_atoms_eV": 0.51, "barrier_definition": "The bulk's HSE06 conduction edge, lined up on the electrostatic potential at the slab's middle atoms, less the slab's r²SCAN+rVV10 Fermi level. The range is the span of those atoms' line-ups. That span is between single sites of a thin, relaxed slab, and isn't the mean's error. In 173 test designs the innermost atoms alone moved the mean by at most about 0.25 eV.", "bulk_HSE06_and_r2SCAN_edges_seconds_on_16_CPUs": 31, "crystals": ["YF₃ is indexed in Pnma, with a = 6.364 Å, b = 6.838 Å, c = 4.347 Å, as DFT relaxed it. It started from the Crystallography Open Database's entry 4124705, which PET-MAD relaxed first."], "structure_relaxed_by_PET_MAD": {"cell_angstrom": [[0.0, 6.364, 0.0], [-17.387, 0.0, 0.0], [0.0, 0.0, 33.66]], "elements": ["F", "F", "F", "F", "F", "F", "F", "F", "Y", "Y", "Y", "Y", "Y", "Y", "Y", "Y", "F", "F", "F", "F", "F", "F", "F", "F", "F", "F", "F", "F", "F", "F", "F", "F", "F", "F", "F", "F", "F", "F", "F", "F", "Y", "Y", "Y", "Y", "Y", "Y", "Y", "Y", "F", "F", "F", "F", "F", "F", "F", "F", "F", "F", "F", "F", "F", "F", "F", "F", "F", "F", "F", "F", "F", "F", "F", "F", "Y", "Y", "Y", "Y", "Y", "Y", "Y", "Y", "F", "F", "F", "F", "F", "F", "F", "F", "F", "F", "F", "F", "F", "F", "F", "F", "F", "F", "F", "F", "F", "F", "F", "F", "Y", "Y", "Y", "Y", "Y", "Y", "Y", "Y", "F", "F", "F", "F", "F", "F", "F", "F", "F", "F", "F", "F", "F", "F", "F", "F", "Zr", "Zr", "Zr", "Zr", "Zr", "Zr", "Zr", "Zr", "Zr", "Zr", "Zr", "Zr", "Zr", "Zr", "Zr", "Zr", "Zr", "Zr", "Zr", "Zr", "Zr", "Zr", "Zr", "Zr", "Zr", "Zr", "Zr", "Zr", "Zr", "Zr", "Zr", "Zr", "Zr", "Zr", "Zr", "Zr", "Zr", "Zr", "Zr", "Zr", "Zr", "Zr", "Zr", "Zr", "Zr", "Zr", "Zr", "Zr"], "positions_angstrom": [[-9.301, 1.011, 5.5], [-4.954, 1.011, 5.5], [-0.607, 1.011, 5.5], [-13.648, 1.011, 5.5], [-10.264, 4.194, 5.5], [-5.917, 4.194, 5.5], [-1.57, 4.194, 5.5], [-14.611, 4.194, 5.5], [-9.044, 5.563, 6.757], [-4.697, 5.563, 6.757], [-0.35, 5.563, 6.757], [-13.39, 5.563, 6.757], [-10.521, 2.38, 6.757], [-6.174, 2.38, 6.757], [-1.827, 2.38, 6.757], [-14.868, 2.38, 6.757], [-12.589, 3.318, 6.714], [-8.242, 3.318, 6.714], [-3.895, 3.318, 6.714], [-16.935, 3.318, 6.714], [-11.323, 0.136, 6.714], [-6.976, 0.136, 6.714], [-2.629, 0.136, 6.714], [-15.67, 0.136, 6.714], [-10.311, 4.236, 8.074], [-5.964, 4.236, 8.074], [-1.617, 4.236, 8.074], [-14.658, 4.236, 8.074], [-9.253, 1.054, 8.074], [-4.906, 1.054, 8.074], [-0.559, 1.054, 8.074], [-13.6, 1.054, 8.074], [-11.397, 2.139, 8.891], [-7.05, 2.139, 8.891], [-2.703, 2.139, 8.891], [-15.744, 2.139, 8.891], [-12.514, 5.321, 8.892], [-8.167, 5.321, 8.892], [-3.82, 5.321, 8.892], [-16.86, 5.321, 8.892], [-12.759, 0.831, 10.19], [-8.412, 0.831, 10.19], [-4.065, 0.831, 10.19], [-17.106, 0.831, 10.19], [-11.15, 4.013, 10.19], [-6.803, 4.013, 10.19], [-2.457, 4.013, 10.19], [-15.497, 4.013, 10.19], [-9.072, 3.042, 10.198], [-4.725, 3.042, 10.198], [-0.378, 3.042, 10.198], [-13.418, 3.042, 10.198], [-10.491, 6.225, 10.198], [-6.144, 6.225, 10.198], [-1.797, 6.225, 10.198], [-14.838, 6.225, 10.198], [-12.527, 5.308, 11.468], [-8.18, 5.308, 11.468], [-3.833, 5.308, 11.468], [-16.874, 5.308, 11.468], [-11.381, 2.126, 11.468], [-7.034, 2.126, 11.468], [-2.687, 2.126, 11.468], [-15.728, 2.126, 11.468], [-9.194, 1.032, 12.415], [-4.863, 1.043, 12.377], [-0.48, 1.062, 12.414], [-13.531, 1.028, 12.406], [-10.381, 4.232, 12.417], [-6.011, 4.24, 12.382], [-1.648, 4.221, 12.402], [-14.719, 4.205, 12.408], [-8.948, 5.496, 13.638], [-4.594, 5.513, 13.614], [-0.243, 5.512, 13.608], [-13.284, 5.463, 13.607], [-10.608, 2.308, 13.619], [-6.283, 2.337, 13.577], [-1.906, 2.332, 13.628], [-14.964, 2.287, 13.614], [-12.677, 3.262, 13.665], [-8.336, 3.293, 13.654], [-3.939, 3.333, 13.663], [-17.012, 3.274, 13.736], [-11.238, 0.088, 13.712], [-6.892, 0.109, 13.696], [-2.549, 0.138, 13.651], [-15.568, 0.087, 13.652], [-10.325, 4.162, 15.002], [-5.975, 4.2, 14.933], [-1.625, 4.298, 14.983], [-14.669, 4.132, 14.986], [-9.227, 1.015, 15.015], [-4.87, 1.112, 14.896], [-0.554, 0.977, 15.012], [-13.588, 0.952, 14.97], [-11.446, 2.113, 15.796], [-7.078, 2.118, 15.781], [-2.676, 2.18, 15.832], [-15.678, 2.003, 15.942], [-12.552, 5.217, 15.901], [-8.186, 5.229, 15.87], [-3.771, 5.46, 15.906], [-16.76, 5.327, 15.794], [-12.788, 0.778, 17.043], [-8.358, 0.768, 17.11], [-4.206, 1.037, 16.98], [-17.162, 0.756, 17.156], [-11.098, 3.947, 17.125], [-6.738, 3.966, 17.076], [-2.341, 4.092, 17.093], [-15.492, 3.949, 17.077], [-8.925, 3.016, 17.342], [-4.552, 3.36, 17.008], [-0.436, 2.885, 17.05], [-13.418, 3.014, 17.294], [-10.399, 6.11, 17.116], [-6.118, 6.087, 17.01], [-1.986, 6.378, 17.354], [-14.873, 6.193, 17.42], [-12.436, 5.388, 18.474], [-8.115, 5.32, 18.513], [-4.55, 6.615, 19.13], [-17.249, 5.002, 18.108], [-11.259, 1.894, 18.201], [-6.221, 1.889, 18.036], [-2.864, 2.294, 18.487], [-15.858, 2.237, 18.556], [-20.042, 6.463, 20.394], [-20.071, 9.776, 20.531], [-23.319, 8.217, 20.272], [-25.956, 6.665, 20.646], [-22.905, 11.254, 20.641], [-25.997, 9.829, 20.37], [-28.67, 8.269, 20.371], [-31.75, 6.181, 20.38], [-28.87, 11.26, 20.56], [-31.675, 9.344, 20.501], [-17.163, 8.006, 20.632], [-17.335, 11.388, 20.304], [-18.364, 6.443, 22.988], [-18.28, 9.651, 23.016], [-21.283, 8.126, 22.847], [-24.06, 6.518, 22.984], [-21.163, 11.309, 23.026], [-24.199, 9.658, 22.937], [-27.042, 8.217, 23.009], [-29.911, 6.555, 22.909], [-27.004, 11.316, 22.999], [-29.951, 9.704, 23.014], [-32.761, 7.926, 22.983], [-32.822, 11.14, 22.891], [-20.124, 6.498, 25.591], [-20.124, 9.68, 25.591], [-23.022, 8.089, 25.591], [-25.92, 6.498, 25.591], [-23.022, 11.271, 25.591], [-25.92, 9.68, 25.591], [-28.818, 8.089, 25.591], [-31.716, 6.498, 25.591], [-28.818, 11.271, 25.591], [-31.716, 9.68, 25.591], [-17.226, 8.089, 25.591], [-17.226, 11.271, 25.591], [-18.192, 6.498, 28.16], [-18.192, 9.68, 28.16], [-21.09, 8.089, 28.16], [-23.988, 6.498, 28.16], [-21.09, 11.272, 28.16], [-23.988, 9.68, 28.16], [-26.886, 8.089, 28.16], [-29.784, 6.498, 28.16], [-26.886, 11.272, 28.16], [-29.784, 9.68, 28.16], [-32.682, 8.089, 28.16], [-32.682, 11.272, 28.16]]}, "structure_relaxed_by_DFT": {"cell_angstrom": [[0.0, 6.364, 0.0], [-17.387, 0.0, 0.0], [0.0, 0.0, 33.66]], "elements": ["F", "F", "F", "F", "F", "F", "F", "F", "Y", "Y", "Y", "Y", "Y", "Y", "Y", "Y", "F", "F", "F", "F", "F", "F", "F", "F", "F", "F", "F", "F", "F", "F", "F", "F", "F", "F", "F", "F", "F", "F", "F", "F", "Y", "Y", "Y", "Y", "Y", "Y", "Y", "Y", "F", "F", "F", "F", "F", "F", "F", "F", "F", "F", "F", "F", "F", "F", "F", "F", "F", "F", "F", "F", "F", "F", "F", "F", "Y", "Y", "Y", "Y", "Y", "Y", "Y", "Y", "F", "F", "F", "F", "F", "F", "F", "F", "F", "F", "F", "F", "F", "F", "F", "F", "F", "F", "F", "F", "F", "F", "F", "F", "Y", "Y", "Y", "Y", "Y", "Y", "Y", "Y", "F", "F", "F", "F", "F", "F", "F", "F", "F", "F", "F", "F", "F", "F", "F", "F", "Zr", "Zr", "Zr", "Zr", "Zr", "Zr", "Zr", "Zr", "Zr", "Zr", "Zr", "Zr", "Zr", "Zr", "Zr", "Zr", "Zr", "Zr", "Zr", "Zr", "Zr", "Zr", "Zr", "Zr", "Zr", "Zr", "Zr", "Zr", "Zr", "Zr", "Zr", "Zr", "Zr", "Zr", "Zr", "Zr", "Zr", "Zr", "Zr", "Zr", "Zr", "Zr", "Zr", "Zr", "Zr", "Zr", "Zr", "Zr"], "positions_angstrom": [[-9.301, 1.011, 5.5], [-4.954, 1.011, 5.5], [-0.607, 1.011, 5.5], [-13.648, 1.011, 5.5], [-10.264, 4.194, 5.5], [-5.917, 4.194, 5.5], [-1.57, 4.194, 5.5], [-14.611, 4.194, 5.5], [-9.044, 5.563, 6.757], [-4.697, 5.563, 6.757], [-0.35, 5.563, 6.757], [-13.39, 5.563, 6.757], [-10.521, 2.38, 6.757], [-6.174, 2.38, 6.757], [-1.827, 2.38, 6.757], [-14.868, 2.38, 6.757], [-12.589, 3.318, 6.714], [-8.242, 3.318, 6.714], [-3.895, 3.318, 6.714], [-16.935, 3.318, 6.714], [-11.323, 0.136, 6.714], [-6.976, 0.136, 6.714], [-2.629, 0.136, 6.714], [-15.67, 0.136, 6.714], [-10.311, 4.236, 8.074], [-5.964, 4.236, 8.074], [-1.617, 4.236, 8.074], [-14.658, 4.236, 8.074], [-9.253, 1.054, 8.074], [-4.906, 1.054, 8.074], [-0.559, 1.054, 8.074], [-13.6, 1.054, 8.074], [-11.397, 2.139, 8.891], [-7.05, 2.139, 8.891], [-2.703, 2.139, 8.891], [-15.744, 2.139, 8.891], [-12.514, 5.321, 8.892], [-8.167, 5.321, 8.892], [-3.82, 5.321, 8.892], [-16.86, 5.321, 8.892], [-12.759, 0.831, 10.19], [-8.412, 0.831, 10.19], [-4.065, 0.831, 10.19], [-17.106, 0.831, 10.19], [-11.15, 4.013, 10.19], [-6.803, 4.013, 10.19], [-2.457, 4.013, 10.19], [-15.497, 4.013, 10.19], [-9.072, 3.042, 10.198], [-4.725, 3.042, 10.198], [-0.378, 3.042, 10.198], [-13.418, 3.042, 10.198], [-10.491, 6.225, 10.198], [-6.144, 6.225, 10.198], [-1.797, 6.225, 10.198], [-14.838, 6.225, 10.198], [-12.527, 5.308, 11.468], [-8.18, 5.308, 11.468], [-3.833, 5.308, 11.468], [-16.874, 5.308, 11.468], [-11.381, 2.126, 11.468], [-7.034, 2.126, 11.468], [-2.687, 2.126, 11.468], [-15.728, 2.126, 11.468], [-9.209, 1.039, 12.35], [-4.872, 1.046, 12.316], [-0.504, 1.065, 12.333], [-13.547, 1.045, 12.351], [-10.366, 4.243, 12.349], [-6.002, 4.244, 12.312], [-1.65, 4.231, 12.334], [-14.71, 4.22, 12.35], [-8.961, 5.52, 13.639], [-4.616, 5.519, 13.606], [-0.277, 5.538, 13.597], [-13.308, 5.498, 13.611], [-10.595, 2.336, 13.612], [-6.263, 2.357, 13.57], [-1.887, 2.35, 13.618], [-14.957, 2.316, 13.623], [-12.672, 3.298, 13.602], [-8.332, 3.312, 13.589], [-3.951, 3.331, 13.598], [-17.008, 3.301, 13.647], [-11.255, 0.116, 13.639], [-6.904, 0.127, 13.619], [-2.557, 0.144, 13.589], [-15.583, 0.117, 13.588], [-10.33, 4.202, 14.915], [-6.008, 4.222, 14.841], [-1.646, 4.274, 14.897], [-14.675, 4.177, 14.914], [-9.231, 1.04, 14.926], [-4.867, 1.089, 14.821], [-0.53, 1.02, 14.894], [-13.605, 0.994, 14.917], [-11.456, 2.132, 15.712], [-7.055, 2.098, 15.688], [-2.672, 2.126, 15.743], [-15.708, 2.05, 15.865], [-12.558, 5.255, 15.819], [-8.181, 5.256, 15.819], [-3.809, 5.388, 15.799], [-16.809, 5.321, 15.694], [-12.804, 0.796, 17.031], [-8.362, 0.785, 17.063], [-4.188, 0.959, 16.913], [-17.18, 0.749, 17.117], [-11.103, 3.973, 17.064], [-6.738, 3.936, 17.054], [-2.388, 4.031, 17.055], [-15.528, 3.98, 17.02], [-8.928, 3.036, 17.146], [-4.582, 3.216, 16.828], [-0.483, 2.855, 16.964], [-13.456, 3.031, 17.192], [-10.402, 6.132, 17.005], [-6.069, 6.026, 16.914], [-1.976, 6.314, 17.112], [-14.909, 6.22, 17.24], [-12.438, 5.347, 18.399], [-8.056, 5.429, 18.542], [-4.597, 6.65, 19.049], [-17.279, 4.985, 18.01], [-11.276, 1.962, 18.103], [-6.278, 1.816, 17.948], [-2.876, 2.151, 18.442], [-15.898, 2.317, 18.559], [-20.065, 6.612, 20.323], [-20.18, 9.825, 20.434], [-23.256, 8.316, 20.158], [-25.99, 6.707, 20.551], [-22.872, 11.302, 20.443], [-25.936, 9.871, 20.334], [-28.647, 8.358, 20.265], [-31.725, 6.289, 20.331], [-28.766, 11.436, 20.425], [-31.711, 9.429, 20.316], [-17.14, 7.996, 20.506], [-17.42, 11.436, 20.197], [-18.418, 6.518, 22.877], [-18.288, 9.695, 22.816], [-21.345, 8.217, 22.719], [-24.058, 6.595, 22.792], [-21.191, 11.43, 22.896], [-24.246, 9.746, 22.81], [-27.081, 8.29, 22.913], [-29.869, 6.683, 22.73], [-26.996, 11.363, 22.901], [-29.994, 9.852, 22.777], [-32.752, 8.072, 22.857], [-32.873, 11.227, 22.689], [-20.06, 6.558, 25.445], [-20.06, 9.74, 25.445], [-22.958, 8.149, 25.445], [-25.856, 6.558, 25.445], [-22.958, 11.331, 25.445], [-25.856, 9.74, 25.445], [-28.753, 8.149, 25.445], [-31.651, 6.558, 25.445], [-28.753, 11.331, 25.445], [-31.651, 9.74, 25.445], [-17.162, 8.149, 25.445], [-17.162, 11.331, 25.445], [-18.128, 6.558, 28.014], [-18.128, 9.74, 28.014], [-21.026, 8.149, 28.014], [-23.924, 6.558, 28.014], [-21.026, 11.331, 28.014], [-23.924, 9.74, 28.014], [-26.821, 8.149, 28.014], [-29.719, 6.558, 28.014], [-26.821, 11.331, 28.014], [-29.719, 9.74, 28.014], [-32.617, 8.149, 28.014], [-32.617, 11.331, 28.014]]}, "notes_on_the_results": {"warnings": ["The ceramic's top, from which the height is taken, is at its highest F, and 0.76 Å above the bare face's. Of the atoms in its outer 1 Å, 5 of 8 F have risen by 0.11 to 0.76 Å and 3 of 8 F have sunk by 0.19 to 0.34 Å."]}, "run_times": ["search of a film's placings with PET-MAD (176 atoms): 247 s on 16 vCPUs (AMD EPYC).", "r²SCAN+rVV10 relaxation of a slab, 5 runs (48 to 176 atoms): 39 to 2,426 s each on 16 vCPUs (AMD EPYC, Intel Xeon).", "r²SCAN+rVV10 levels of a slab (176 atoms): 238 s on 16 vCPUs (Intel Xeon)."]}